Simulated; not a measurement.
{"formula": "CrAsO4", "space_group": "Cmmm", "property": "refractive index and optical absorption", "method": {"name": "r²SCAN+U by independent particles, moved to HSE06's gap, without excitons, local fields, phonons or spin–orbit coupling", "program": "dft", "known_error": "We have no test on magnets, and in our tests on 54 other crystals with direct gaps over 1.2 eV, it missed the refractive index measured below the gap by 3% on average."}, "notes": ["In a magnet one shift for all transitions is crude, and those within an ion's own shell, which colour many such crystals, are missing.", "The onsets share the error of HSE06's gap. In our tests on 44 magnetic insulators of 3d metals, HSE06 missed the measured gap, mostly an edge of absorption, by 0.7 eV on average, and was usually too wide.", "The remaining notes are on the crystal's structure and ground state.", "In our tests on oxides, the gap in r²SCAN with a U missed measured ones by 0.5 eV on average, and was about as often too wide as too narrow.", "r²SCAN+U can choose the wrong magnetic order, or give one to a crystal that really has none."], "structure": {"cell": {"a": 6.166, "b": 6.41, "c": 2.89}, "sites": [["Cr", "2a", 0, 0, 0], ["As", "2c", 0.5, 0, 0.5], ["O", "4h", 0.21, 0, 0.5], ["O", "4i", 0, 0.3134, 0]], "relaxed_in": "r²SCAN+U (U = 1 eV on Cr)", "starting_structure": "a calculated one from the Alexandria database"}, "values": {"refractive_index_at_long_wavelengths": 2.1, "electronic_permittivity": 4.43, "refractive_index_at_589_nm": 2.15, "refractive_index_at_589_nm_by_polarisation": {"along a": 2.17, "along b": 2.06, "along c": 2.23}, "birefringence_at_long_wavelengths": 0.159, "birefringence_at_589_nm": 0.166, "abbe_number": 31, "onset_of_direct_absorption_at_1_per_μm_eV": 4.11, "onset_above_band_gap_eV": 1.02, "onset_of_direct_absorption_at_10_per_μm_eV": 4.79, "direct_absorption_at_589_nm_per_μm": 0, "efficiency_of_an_ideal_solar_cell_0.5_μm_thick_by_direct_absorption_percent": 0.2}, "ground_state": {"method": "r²SCAN+U", "program": "dft", "energy_above_hull_meV_per_atom": 22, "magnetic_order": "antiferromagnetic"}, "notes_on_the_results": {"notes": ["Every transition is moved up by 1.40 eV, which makes the least direct gap 3.30 eV, as in HSE06. The band gap in HSE06 is 3.08 eV, and without phonons nothing is absorbed between the two.", "The transition across r²SCAN+U's least direct gap is forbidden or nearly so: its Kane energy 2|p|²/m is under 0.01 eV. No transition at that point up to 3.0 eV higher has a mean Kane energy of 1 eV.", "Direct absorption that is under 1 per μm, but can still matter in a thick piece, begins at the least direct gap of 3.30 eV.", "Some polarisation reaches 1 per μm at 3.88 eV, and at 4.50 eV all of them do, a spread of 0.62 eV. By axis, it is first reached at 4.50 eV along a, 3.88 eV along b and 4.14 eV along c.", "Up to 10 eV, the mean ε₂, smoothed by 0.1 eV, has peaks of 5.8 at 7.8 eV and 5.5 at 8.6 eV.", "Sunlight (AM1.5G) offers 1.4 mA/cm² above the band gap of 3.08 eV, of which a film 500 nm thick on a mirror, with no reflection at its front, absorbs 0.1 by direct transitions. With only the radiative loss of a perfect absorber with that gap, a film's efficiency would be 0.2%.", "The remaining notes are on the crystal's structure and ground state.", "The crystal lies 22 meV per atom above another structure of this formula, one from our own calculations in space group Pbcn."]}, "run_times": {"this_property": ["HSE06 single point (12 atoms, 64 k-points, spin-polarised): 14 s on 16 vCPUs (AMD EPYC).", "r²SCAN+U single point with independent-particle optics (12 atoms, 360 k-points, 180-point k-mesh for the optics, 92 bands, k·p interpolation between the k-points, spin-polarised): 80 s on 4 vCPUs (AMD EPYC).", "r²SCAN+U single point with independent-particle optics (12 atoms, 360 k-points, 1 k-point for the optics, 27 empty bands, spin-polarised): 53 s on 4 vCPUs (AMD EPYC).", "Together these used 13 vCPU-minutes."]}}